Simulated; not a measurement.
{"formula": "MgNbAu2", "space_group": "P4/mmm", "property": "optical response and colour of a metal", "method": {"name": "r²SCAN", "program": "dft", "known_error": "In our tests on 21 metals, its reflectance near 633 nm missed the measured one by 4 percentage points in the median, but by 19 to 28 in copper, TiN and AuAl₂, and in an earlier test by 38 in VN."}, "notes": ["The spectrum is that of independent particles, without local fields or spin–orbit coupling. The free electrons' damping isn't calculated, but taken as 0.1 eV. The transitions between bands are smeared by 0.1 eV, and their lifetimes, which would smooth peaks and dips, are left out.", "A reflectance is a flat surface's at normal incidence, and the colour is that of its mirror reflection in daylight. They and ε are means over polarisations. The film is free-standing and has that mean ε, and the sunlight is AM1.5G. The sphere is far smaller than the wavelength, and a value for a range is a mean over photon energy.", "r²SCAN puts the filled d bands of Au too high, so any transitions from them begin too low, in a true metal by some tenths of an eV.", "The lowest plasmon is taken as the first energy at which ε₁ rises through zero with an ε₂ under 2, or under 5 if that zero is sharp. The strongest peak of energy loss can lie far higher. Over 8 eV ε₁ often grazes zero, so the plasmon can be many eV wide, and another zero could have counted. Its energy hasn't been tested against measurement."], "values": {"unscreened_plasma_energy_of_free_electrons_eV": 6.68, "least_unscreened_plasma_energy_over_polarisations_eV": 5.03, "polarisation_of_plasmon_and_onset": "across c", "lowest_plasmon_eV": 11.51, "interband_onset_eV": null, "reflectance_percent": {"450 nm": 48, "550 nm": 54, "633 nm": 59, "650 nm": 58}, "permittivity_at_633_nm": {"ε1": -5.7, "ε2": 17}, "interband_ε2": {"0.5 eV": 36, "0.75 eV": 38, "1 eV": 26, "1.25 eV": 19, "1.5 eV": 16, "2 eV": 16, "3 eV": 13, "5 eV": 7.0}, "plasmonic_quality_−ε1/ε2_at_633_nm": 0.34, "colour_CIELAB": {"L*": 79, "a*": 2, "b*": 5, "C*": 6}, "sunlight_absorbed_by_an_opaque_piece_percent": 35, "daylight_through_a_10_nm_film_percent": 29, "width_of_hyperbolic_range_eV": 0.0, "absorption_of_a_small_sphere_in_water_um2_per_um3": {"400 to 700 nm": 18, "700 to 1350 nm": 5.2}, "mean_interband_ε2_from_800_to_2500_nm": 27}, "structure": {"cell": {"a": 2.994, "c": 7.752}, "sites": [["Mg", "1a", 0, 0, 0], ["Nb", "1b", 0, 0, 0.5], ["Au", "2h", 0.5, 0.5, 0.2454]], "relaxed_in": "r²SCAN", "starting_structure": "a calculated one from the Alexandria database"}, "ground_state": {"method": "r²SCAN", "program": "dft", "energy_above_hull_meV_per_atom": 77, "magnetic_order": "none"}, "notes_on_the_results": {"notes": ["The free electrons' plasma energy is 6.68 eV (7.4 across c and 5.0 along c). The plasmon is given for light polarised across c, where the crystal conducts best. With the transitions between bands, the lowest plasmon lies at 11.51 eV, where that polarisation's ε₁ rises through zero and ε₂, with the free electrons' part, is 1.5.", "For light polarised across c, the ε₂ of the transitions between bands is already over 1 at 0.3 eV, the lowest energy that is looked at, so no onset is given. A clear window, in which it stays under 1 just above the plasmon, is looked for only where the plasmon lies under 5 eV.", "The absorption of a small sphere of it in water has no strong, clear peak between 0.5 and 5 eV, but rises to 74 μm² per μm³ by 5 eV. The sphere's plasmon needs ε₁ near −3.5 and a small ε₂.", "From 2.28 eV to 3.37 eV, ε₁ is negative for one polarisation and positive for another, and that is the widest of several such stretches. But to count as hyperbolic it has to be larger in size than ε₂ in both, and no such range is 0.05 eV wide. Within that stretch it comes nearest at 2.96 eV, where ε is −4.7 + 14i across c and 4.6 + 12i along c."]}, "run_times": {"this_property": ["r²SCAN single point with independent-particle optics (4 atoms, 800 k-points, 400-point k-mesh for the optics, 59 bands, k·p interpolation between the k-points): 39 s on 4 vCPUs (Intel Xeon)."]}}